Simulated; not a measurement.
{"formula": "LiOH·H2O", "space_group": "C2/m", "property": "Seebeck coefficient against doping and temperature", "of": {"carriers": "electrons"}, "method": {"name": "Boltzmann equation at a constant relaxation time, on r²SCAN's bands with spin–orbit coupling and without rVV10", "program": "The DFT code and BoltzTraP2 26.3.1", "known_error": "In our only tests with gaps over 1 eV in r²SCAN, on three oxides and TiCoSb, whose gaps reach 2.2 eV, it fell short of all 14 measured coefficients, typically by a third."}, "notes": ["BoltzTraP2 interpolated the bands from 399 k-points that symmetry leaves distinct, and misses further points near the edges by about 1 meV.", "Each mass is that of one parabolic band with as many electrons and the same conductivity or Seebeck coefficient.", "The values without an axis are for grains of all orientations side by side. In so low a symmetry the axes are the conductivity's principal ones, which are found anew at each doping and temperature.", "While one sign of carrier conducts, the coefficient depends on how the relaxation time changes with energy, and not on its length. The second set of values has scattering in proportion to the density of states, which in doped crystals missed measurements by more, nearly always falling short, and sometimes had the wrong sign.", "The highest power factor is sought among the dopings of 10¹⁷ to 10²¹ per cm³ that give the coefficient the carriers' own sign, and leave the Fermi level within 0.5 eV of the gap.", "Doping only moves the Fermi level in the static crystal's bands, which is crude at 10²¹ per cm³. Phonon drag and polarons are left out, and whether the crystal can be so doped or so heated isn't calculated.", "The remaining notes are on the crystal's structure and ground state.", "The gap in r²SCAN+rVV10 is typically 20 to 30% too narrow, by our tests."], "caution": "Some of these results are doubtful; see the notes after them.", "values": {"net_doping_per_cm3": [1e+18, 1e+19, 1e+20, 1e+21], "seebeck_coefficient_microvolt_per_K": {"300 K": [-418, -226, -76, null], "600 K": [-509, -313, -135, null], "900 K": [-562, -365, -179, null]}, "seebeck_coefficient_with_scattering_by_density_of_states_microvolt_per_K": {"300 K": [-369, -183, -50, null], "600 K": [-460, -266, -98, null], "900 K": [-512, -316, -135, null]}, "seebeck_coefficient_by_axis_microvolt_per_K": {"best conducting": {"300 K": [-419, -227, -76, null], "600 K": [-510, -314, -136, null], "900 K": [-564, -367, -181, null]}, "second": {"300 K": [-418, -226, -75, null], "600 K": [-508, -312, -134, null], "900 K": [-561, -364, -178, null]}, "third": {"300 K": [-418, -226, -76, null], "600 K": [-508, -312, -135, null], "900 K": [-562, -364, -178, null]}}, "conductivity_over_relaxation_time_1e18_per_ohm_m_s": {"300 K": [0.05, 0.5, 4.8, null], "600 K": [0.049, 0.49, 4.8, null], "900 K": [0.048, 0.48, 4.7, null]}, "conductivity_over_relaxation_time_by_axis_1e18_per_ohm_m_s": {"best conducting": {"300 K": [0.058, 0.58, 5.6, null], "600 K": [0.057, 0.57, 5.6, null], "900 K": [0.056, 0.56, 5.5, null]}, "second": {"300 K": [0.047, 0.46, 4.5, null], "600 K": [0.045, 0.45, 4.4, null], "900 K": [0.044, 0.44, 4.3, null]}, "third": {"300 K": [0.046, 0.46, 4.4, null], "600 K": [0.044, 0.44, 4.3, null], "900 K": [0.043, 0.43, 4.2, null]}}, "fermi_level_above_the_conduction_band_bottom_eV": {"300 K": [-0.06, 0.01, 0.13, null], "600 K": [-0.18, -0.05, 0.12, null], "900 K": [-0.31, -0.13, 0.09, null]}, "conductivity_mass_in_electron_masses": {"300 K": [0.56, 0.57, 0.58, null], "600 K": [0.58, 0.58, 0.59, null], "900 K": [0.59, 0.59, 0.6, null]}, "seebeck_mass_in_electron_masses": {"300 K": [0.56, 0.56, 0.57, null], "600 K": [0.56, 0.56, 0.57, null], "900 K": [0.57, 0.57, 0.57, null]}, "highest_power_factor_over_relaxation_time_1e10_W_per_m_K2_s": {"300 K": 3.1, "600 K": 8.7, "900 K": 16}, "doping_at_that_power_factor_per_cm3": {"300 K": 4e+19, "600 K": 1e+20, "900 K": 2e+20}, "seebeck_coefficient_at_that_power_factor_microvolt_per_K": {"300 K": -129, "600 K": -133, "900 K": -134}, "gap_of_these_bands_eV": 5.56}, "structure": {"cell": {"a": 7.25, "b": 8.208, "c": 3.127, "beta": 109.18}, "sites": [["Li", "4g", 0, 0.1524, 0], ["O", "4h", 0, 0.2934, 0.5], ["O", "4i", 0.2158, 0, 0.0976], ["H", "4i", 0.2396, 0, 0.8108], ["H", "8j", 0.1127, 0.3686, 0.6457]], "relaxed_in": "r²SCAN+rVV10", "starting_structure": "a measured one from the Crystallography Open Database"}, "ground_state": {"method": "r²SCAN+rVV10", "program": "dft", "energy_above_hull_meV_per_atom": 0, "magnetic_order": "none"}, "notes_on_the_results": {"notes": ["The bands have a gap of 5.56 eV, against a gap of 5.56 eV without spin–orbit coupling.", "Within 0.3 eV of their bottom, the conduction bands have minima at Γ (one valley).", "A null Seebeck coefficient at one doping is where the Fermi level would lie over 0.5 eV beyond the gap, which wasn't calculated.", "The remaining notes are on the crystal's structure and ground state.", "Learned potentials relaxed some other structures of this formula and put them higher, and DFT didn't calculate them, so one may still be lower."]}, "run_times": {"this_property": ["r²SCAN single point, 2 runs (12 atoms): 5 s (112 k-points) and 10 s (432 k-points) on 4 vCPUs (AMD EPYC).", "r²SCAN single point with band energies (12 atoms, 112 k-points, bands at 209 k-points): 7 s on 16 vCPUs (AMD EPYC).", "r²SCAN single point with band energies (12 atoms, 112 k-points, bands at 20 k-points): 6 s on 4 vCPUs (AMD EPYC).", "r²SCAN+SOC single point with band energies, 3 runs (12 atoms, 112 k-points): from 7 s (bands at 128 k-points) to 9 s (bands at 265 k-points) on 16 vCPUs (AMD EPYC), summing to 23 s.", "BoltzTraP2, band interpolation and Boltzmann transport (12 atoms, 7 bands, 399 irreducible k-points): 7 s on 4 vCPUs (AMD EPYC).", "BoltzTraP2, band interpolation and search for valleys (12 atoms, 7 bands, 399 irreducible k-points): 5 s on 4 vCPUs (AMD EPYC).", "Together these used 10 vCPU-minutes."]}}